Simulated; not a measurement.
{"formula": "ZnSe", "space_group": "F-43m", "property": "an insulator's gap by self-consistent GW, the same whatever the starting functional", "method": {"name": "QSGW, starting from the crystal as relaxed in r²SCAN", "program": "VASP 6.6.1; our DFT code", "as_run": ["QSGW, by VASP on top of our DFT code's G₀W₀, on the structure that r²SCAN relaxed in our DFT code, without spin–orbit coupling or phonons. Starting from HSE06, the levels and orbitals are iterated in both G and the screening."], "by_quantity": ["band gap, least direct gap: QSGW"], "in_general": "Quasiparticle self-consistent GW iterates the levels and orbitals until they reproduce themselves, so it doesn't depend on the starting functional. Its screening lacks the attraction between electrons and holes and is too weak, so its gaps were 0.55 eV wider than measured ones on average over 154 crystals (Großmann and colleagues, 2025). Spin–orbit coupling and phonons, which both narrow gaps, are left out. Our DFT code calculates the first step and VASP the further cycles. Our own scripts extrapolate the first step in plane waves and k-points, add the cycles' change, corrected for their coarse mesh, and interpolate onto denser bands."}, "notes": ["QSGW, by VASP on top of our DFT code's G₀W₀, on the structure that r²SCAN relaxed in our DFT code, without spin–orbit coupling or phonons. Starting from HSE06, the levels and orbitals are iterated in both G and the screening."], "values": {"band_gap_by_QSGW_in_eV": 3.36, "least_direct_gap_by_QSGW_in_eV": 3.36}, "structure": {"cell": {"a": 5.666}, "sites": [["Zn", "4a", 0, 0, 0], ["Se", "4c", 0.25, 0.25, 0.25]], "relaxed_in": "r²SCAN", "starting_structure": "a measured one from the Crystallography Open Database"}, "notes_on_the_results": {"notes": ["Band gap by QSGW: 3.36 eV, direct, at Γ.", "Between the two edge states HSE06 gives a gap of 2.43 eV, one step of GW from it gives 3.01 and QSGW gives 3.36."], "on_the_method": {"caveats": ["The numerical error is about ±0.09 eV, its largest part from the first step's extrapolations."], "uncertainty_of_the_calculation": {"band gap": "0.09 eV"}}}, "run_times": {"this_calculation": ["Our DFT code, G₀W₀@HSE06 quasiparticle energies with their ground state, 2 runs (2 atoms, 117 bands, 100 eV screening cutoff): 15 s (4×4×4 k-mesh) and 34 s (5×5×5 k-mesh) on 4 vCPUs (Intel Xeon).", "Our DFT code, G₀W₀@r²SCAN quasiparticle energies with their ground state, 4 runs (2 atoms, 2×2×2 k-mesh): from 2 s (117 bands, 100 eV screening cutoff) to 1.9 min (1,536 bands, 600 eV screening cutoff) on 4 vCPUs (Intel Xeon), summing to 2.7 min.", "Our DFT code, r²SCAN single point with band energies (2 atoms, 6×6×6 k-mesh, bands at 4 k-points): 1 s on 4 vCPUs (Intel Xeon)."]}}